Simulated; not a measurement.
{"series": "MoH2(cyclo[CCHCHCHCH])(Cp)* (Cp is cyclopentadienyl, C5H5), on the clean faces of conductors", "what_changes": "the face", "about": "These values are gathered from the members' own records, and the series may have further members that aren't given here. A pair of members is compared in the methods that have both. The methods disagree on it if two put it in opposite orders, each by more than any stated margin, and it's otherwise too close to tell if one is within that margin. Signs are counted likewise. A percentage is null where the mean size is within the margin. Agreement between methods doesn't show that they're right.", "quantities": [{"quantity": "the energy of Mo(solid) + 10 CH4(g) → MoH2(cyclo[CCHCHCHCH])(Cp)* + 14.5 H2(g), in eV", "methods_and_checks": ["Plane-wave PAW DFT. rev-vdW-DF2 made the structures and vibrations, from starts that learned potentials proposed, and r²SCAN+rVV10, optB88-vdW and RPBE are single points on those structures. optB88-vdW is close kin to rev-vdW-DF2, so their agreement shows little, and RPBE has no dispersion, so it binds large fragments too weakly. A star marks what is adsorbed. Each fragment is alone in its cell on a clean face, where a film that grows is crowded and rough. Energies are electronic, with no zero-point energy unless they say so. Against 9 binding energies of H, O and small molecules on Ru, Rh and Ir, derived from measurements, the mean absolute error was 0.33 eV (29% of the mean size) in rev-vdW-DF2, 0.49 (43%) in r²SCAN+rVV10, 0.33 (29%) in optB88-vdW and 0.29 (25%) in RPBE. In rev-vdW-DF2, all of them were too strong. RPBE's error is mostly that of NH₃ and two alkanes, which it binds too weakly or not at all. In rev-vdW-DF2, 7 differences between them of over 0.2 eV (0.61 on average) were 25% off, and 100% had the right sign. So rev-vdW-DF2 missed our pass mark (0.2 eV and 25%, with differences under 50% off and 85% right in sign). Trends between faces are barely tested. No measured case had a halogen, a precursor or a large ligand, or was on Mo or a compound. In all 26 whole reactions that were checked against tabulated enthalpies (of metal halides, carbonyls and RuO₄), all four methods put the way from the gaseous precursor to the film too far uphill, by a mean 1.6 to 1.9 eV a molecule (47% to 57% of the mean size). Their spread doesn't show this error, and how it's shared among the steps is unknown."], "members": [{"member": "Mo(110)", "note": "It has a ring that lies on the slab, and holds its Mo by only one carbon, so it's well on the way to splitting.", "rev-vdW-DF2": 7.14, "r²SCAN+rVV10": 8.11, "optB88-vdW": 7.27, "RPBE": 10.44}, {"member": "Mo(111)", "note": "It has a ring that lies on the slab, and holds its Mo by only one carbon, so it's well on the way to splitting.", "rev-vdW-DF2": 6.81, "r²SCAN+rVV10": 7.69, "optB88-vdW": 6.93, "RPBE": 10.37}, {"member": "Mo(321)", "note": "It has a ring that lies on the slab, and holds its Mo by only one carbon, so it's well on the way to splitting. In DFT 1 of its 3 starts didn't stay whole, and the lowest of those became MoH(cyclo[CCHCHCHCH])(Cp)* + H*, so this minimum may be a high and short-lived one, whose energy is no guide to how strongly the face binds it.", "rev-vdW-DF2": 6.52, "r²SCAN+rVV10": 7.36, "optB88-vdW": 6.94, "RPBE": 10.72}, {"member": "Mo₃Si(110)", "rev-vdW-DF2": 9.36, "r²SCAN+rVV10": 10.68, "optB88-vdW": 9.32, "RPBE": 12.32}, {"member": "Mo₅Si₃(110)", "rev-vdW-DF2": 9.82, "r²SCAN+rVV10": 11.17, "optB88-vdW": 9.87, "RPBE": 13.11}, {"member": "hexagonal MoSi₂(10-11)", "rev-vdW-DF2": 9.52, "r²SCAN+rVV10": 10.67, "optB88-vdW": 9.62, "RPBE": 12.54}, {"member": "tetragonal MoSi₂(110)", "note": "It has a ring that lies on the slab, and holds its Mo by only one carbon, so it's well on the way to splitting.", "rev-vdW-DF2": 8.4, "r²SCAN+rVV10": 9.78, "optB88-vdW": 8.51, "RPBE": 11.75}, {"member": "tetragonal MoSi₂(112)", "rev-vdW-DF2": 9.85, "r²SCAN+rVV10": 11.1, "optB88-vdW": 9.8, "RPBE": 12.87}, {"member": "β-Mo₂N(001)", "note": "It has a ring that lies on the slab, and holds its Mo by only one carbon, so it's well on the way to splitting.", "rev-vdW-DF2": 8.12, "r²SCAN+rVV10": 9.18, "optB88-vdW": 8.14, "RPBE": 11.91}], "agreement": {"margin": 0.05, "all methods but RPBE": {"on_each_member's_sign": {"agree": 9, "disagree": 0}, "on_each_pair's_order": {"agree": 33, "disagree": 0, "too_close_to_tell": 3}}, "all methods": {"on_each_member's_sign": {"agree": 9, "disagree": 0}, "on_each_pair's_order": {"agree": 31, "disagree": 3, "too_close_to_tell": 2}}, "r²SCAN+rVV10 against rev-vdW-DF2": {"on_each_member's_sign": {"agree": 9, "disagree": 0}, "on_each_pair's_order": {"agree": 34, "disagree": 0, "too_close_to_tell": 2}, "mean_difference": 1.13, "mean_absolute_difference_as_percent_of_the_mean_size": 13.5, "mean_absolute_difference_in_changes_between_members_as_percent_of_their_mean_size": 15.7}, "optB88-vdW against rev-vdW-DF2": {"on_each_member's_sign": {"agree": 9, "disagree": 0}, "on_each_pair's_order": {"agree": 34, "disagree": 0, "too_close_to_tell": 2}, "mean_difference": 0.0956, "mean_absolute_difference_as_percent_of_the_mean_size": 1.4, "mean_absolute_difference_in_changes_between_members_as_percent_of_their_mean_size": 9.3}, "RPBE against rev-vdW-DF2": {"on_each_member's_sign": {"agree": 9, "disagree": 0}, "on_each_pair's_order": {"agree": 32, "disagree": 3, "too_close_to_tell": 1}, "mean_difference": 3.39, "mean_absolute_difference_as_percent_of_the_mean_size": 40.4, "mean_absolute_difference_in_changes_between_members_as_percent_of_their_mean_size": 29.7}}}]}